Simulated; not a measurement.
{"formula": "Ba2CdPoO6", "space_group": "Fm-3m", "property": "relaxed structure and formation energy", "method": {"name": "r²SCAN", "program": "our DFT code", "known_error": "On oxides and halides in our tests, it missed measured formation enthalpies by 0.07 eV per atom and volumes by 1% on average."}, "notes": ["A learned potential took the relaxation's first steps, and DFT finished it. No distortion of lower symmetry was looked for, except any that an order of spins or orbitals brings, so the crystal may be unstable against one.", "The values with spin–orbit coupling rest on a further run, with no atom moved. All the others leave it out. In our tests on six compounds, our DFT code and VASP differed by 0.01 eV per atom on average in the coupling's effect on the formation energy.", "The hull is built from a list of measured and predicted phases of these elements, in the same method. Most of those were relaxed by a learned potential and then loosely by DFT, which in a few left the potential's cell as it was.", "Without spin–orbit coupling, which lowers free atoms of Tl, Pb, Bi and Po, the cohesive energy is too high.", "The density takes Po's mass number as 209.", "Our list of phases has no other structure of this formula, so none was compared.", "Nearly all the compounds of Po from which the hull is built are copies of like elements' compounds, so a missing competing phase is likelier than usual.", "Polonium has no stable isotope, so this crystal is radioactive.", "Without spin–orbit coupling, the gap in r²SCAN of a compound of Pb, Bi or Po can be far wider than the real one, as it is in PbTe and Bi₂Te₃."], "caution": "Some of these results are doubtful; see the notes after them.", "values": {"formation_energy_eV_per_atom": -1.94, "energy_above_hull_meV_per_atom": 0, "cohesive_energy_eV_per_atom": 4.38, "band_gap_eV": 0.22, "gap_is_direct": true, "least_direct_gap_eV": 0.22, "density_g_per_cm3": 7.38, "volume_Å3_per_atom": 15.57, "magnetic_order": "none", "formation_energy_with_spin_orbit_eV_per_atom": -1.866, "band_gap_with_spin_orbit_eV": 0.24, "least_direct_gap_with_spin_orbit_eV": 0.24, "dimensions_of_bonding": 3, "is_polar": false, "nearest_neighbours_Å": {"Po–O": 2.04, "Cd–O": 2.23, "Ba–O": 3.02}, "neighbours": {"Ba": "12 O at 3.02 Å [BaO₁₂ cuboctahedron]", "Cd": "6 O at 2.23 Å [CdO₆ octahedron]", "Po": "6 O at 2.04 Å [PoO₆ octahedron]", "O": "1 Po at 2.04 Å, 1 Cd at 2.23 Å (Po–O–Cd 180°) and 4 Ba at 3.02 Å"}, "shortest_distances_of_other_pairs_Å": {"Ba–Cd": 3.7, "Ba–Po": 3.7}, "lowest_mixture_of_other_formulas": [{"formula": "Ba3PoO6", "space_group": "P2_1/c", "share_of_atoms": 0.667, "formation_energy_eV_per_atom": -2.269, "structure_is_by_analogy": true}, {"formula": "Cd3PoO6", "space_group": "R-3", "share_of_atoms": 0.333, "formation_energy_eV_per_atom": -1.109, "structure_is_by_analogy": true}], "energy_above_that_mixture_meV_per_atom": -57}, "structure": {"cell": {"a": 8.54}, "sites": [["Ba", "8c", 0.25, 0.25, 0.25], ["Cd", "4a", 0, 0, 0], ["Po", "4b", 0.5, 0.5, 0.5], ["O", "24e", 0.2614, 0, 0]], "relaxed_in": "r²SCAN", "before_relaxation": {"source": "a guess, made by putting other elements into another crystal's structure, with its cell estimated from like compounds, by learned potentials and a fit to DFT's volumes", "space_group": "Fm-3m", "cell": {"a": 8.52}, "sites": [["Ba", "8c", 0.25, 0.25, 0.25], ["Cd", "4a", 0, 0, 0], ["Po", "4b", 0.5, 0.5, 0.5], ["O", "24e", 0.2605, 0, 0]]}}, "notes_on_the_results": {"notes": ["With a gap as narrow as this crystal's, r²SCAN can put the wrong valley lowest, as it does in Ge.", "Through its 12 O, Ba shares faces with 6 Ba, 4 Cd and 4 Po, and corners with 12 Ba. Through its 6 O, Cd shares faces with 8 Ba, and corners with 6 Po. Through its 6 O, Po shares faces with 8 Ba, and corners with 6 Cd.", "The formation energy is relative to bcc Ba, hcp Cd, simple cubic Po and O₂ molecules.", "The relaxed crystal is itself among the listed phases, one built by analogy with a form of Ba₂CdTeO₆.", "No moments survive from a start with parallel spins.", "The band gap is direct, at Γ.", "Spin–orbit coupling changes the gap by at most a third, and on average narrows the direct gaps by under a third of the least one, so the bands are taken not to be inverted by it."]}, "run_times": {"relaxation_and_ground_state": ["The learned potential PET-MAD, first guess at the structure, which DFT may not use (10 atoms): 14 s on 4 vCPUs (AMD EPYC).", "Our DFT code, r²SCAN single point, 5 runs (10 atoms): from 5 s (4×4×4 k-mesh, light settings) to 14 s (4×4×4 k-mesh, spin-polarised) on 4 vCPUs (Intel Xeon), summing to 43 s.", "Our DFT code, r²SCAN relaxation (10 atoms, 5×5×5 k-mesh, 5 steps): 34 s on 4 vCPUs (Intel Xeon).", "Our DFT code, r²SCAN single point with band energies, 3 runs (10 atoms, 5×5×5 k-mesh): from 5 s (bands at 2 k-points) to 15 s (bands at 47 k-points) on 4 vCPUs (Intel Xeon), summing to 29 s.", "Our DFT code, r²SCAN+SOC single point with band energies (10 atoms, 4×4×4 k-mesh, bands at 7 k-points): 37 s on 4 vCPUs (Intel Xeon).", "Our DFT code, r²SCAN+SOC single point with band energies (10 atoms, 4×4×4 k-mesh, with a search for the band edges over many further k-points): 36 s on 16 vCPUs (Intel Xeon).", "Together these used 20 vCPU-minutes."]}}